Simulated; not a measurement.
{"property": "hyperfine couplings of a paramagnetic defect, as ESR and ENDOR would see them", "host": "α-Al₂O₃", "formula": "Al2O3", "defect": "Ca on a site of Al next to Y on a site of Al", "symbol": "Ca_Al–Y_Al", "charge": 0, "spin_S": "1/2", "method": "Every coupling is calculated by DFT, and not measured, in the plane-wave PAW program VASP 6.6.1 (a patched build), with the tensors as in Szász, Hornos, Marsman and Gali (Phys. Rev. B 88, 075202). Each is under its method's name: the screened hybrid HSE06; DD-PBE0, an unscreened hybrid with a share of 1/ε∞ = 0.322 of exact exchange (with ε∞ from r²SCAN in our DFT code); the meta-GGA r²SCAN; or the GGA PBEsol. With less exact exchange a trapped carrier tends to spread further. The cell has 190 sites, on r²SCAN's lattice from our DFT code, with the Γ point alone, a cutoff of 400 eV and the PAW files Al_GW, Ca_sv_GW, O and Y_sv. The starting structure and the spin came from an earlier search over sites, shapes and spins, in r²SCAN and HSE06 in our DFT code. HSE06 relaxed it at that spin, aiming at forces under 0.05 eV/Å. Each method was then made self-consistent at that one structure and spin, from HSE06's orbitals. The contact term includes VASP's perturbative term for the core's polarisation at O, which VASP finds with a GGA's potential in every method. It leaves out the frozen core's polarisation at Al, Ca and Y. The calculation is scalar-relativistic, with no spin–orbit coupling, and so has no g shift and no orbital term. It has no vibrations either. Nuclear spins, moments and abundances are from EasySpin's table, after Stone (IAEA INDC(NDS)-0658 and 0650).", "lab_check": "For nuclei other than transition-metal guests' own, the method passed its check against 73 measured couplings of 45 centres: HSE06's median error in a coupling's size was 7%, with 65 within 30%. DD-PBE0's was 7%, r²SCAN's 10% and PBEsol's 19%. HSE06's median error in 16 measured quadrupole couplings' sizes was 8%, and 58 of 71 centres had the point group of their source's model. Signs weren't checked, and many of the measured values were read from abstracts or from others' tables. Another 8 measured centres have no finished calculation.", "known_error": "In tests in HSE06 on a few centres, the largest coupling of the atom with the most spin changed by up to 7% in a cell twice as large (5 centres, in SiC, AlN, Si₃N₄ and HfO₂), by up to 3% with a higher cutoff and finer grids (9 centres), and by under 1% when relaxed further (10). In the first two of those tests, weaker couplings changed by up to 11% and 6%. All of those were at the Γ point. For five more centres in smaller cells of InGaZnO₄, In₂O₃ and ZnO, three of them at a mean-value point, the higher cutoff and finer grids changed none by over 4%. In narrower gaps the spin reaches further, and the errors are larger: for Se⁺ in Si, in PBEsol, 512 sites on a mesh changed the nearest Si's coupling by about 20%, and a weaker one by over a factor of two. Each PAW file was tested on a few small radicals or free ions, against all-electron X2C in PySCF in the same functional, with the coupling's operator by our own code. Each isotope below has VASP's error in a for the worst test with s-like spin, and for the worst with pure p or d spin, whose a comes from polarisation alone, where there was such a test. Those errors are percentages of the all-electron HSE06 value, and a positive one lies on the side away from zero. With p or d spin, much of r²SCAN's and PBEsol's difference from HSE06 in a is this error in the core's treatment, so b and the atoms' spins compare the functionals more fairly. The field gradients weren't tested in that way. Quadrupole couplings of B, Zn, Ga, Ge and In may be somewhat off. Searching 61 defects again, with three times the random moves, found a lower state at 7 of their 183 stable charges (4%).", "definitions": "Couplings are for H = S·A·I, with the state's whole spin S, and include the sign of the isotope's magnetic moment. The isotropic part a is the contact term. The axial part b is half of the dipolar principal value of largest size, so an axial tensor has a + 2b along its axis and a − b across it. At g = 2, 28.0 MHz splits a line by 1 mT. Vzz is the electric field gradient's principal value of largest size, and η is |Vxx − Vyy|/|Vzz|. In the methods other than HSE06, b and Vzz are from the principal values whose axes lie nearest to HSE06's. An atom's spin is the net spin, in electrons, of all the space that is nearer to it than to any other atom, so a vacancy's is shared among its neighbours. The parts by angular momentum are those within its PAW sphere, which misses much of a diffuse orbital and can take in some of a neighbour's. Places are in Å from the defect's middle. They and the axes are in the Cartesian frame of the primitive cell below. A small v is a vacancy.", "notes": ["The quadrupole coupling of Al may be somewhat too small, through its PAW file."], "structure_in_HSE06": {"in_words": "One Ca lies 0.41 Å from a 6-fold site of Al, with 6 O at 2.04 to 2.47 Å. One Y lies 0.36 Å from a 6-fold site of Al, with 8 O at 2.07 to 3.00 Å. Those two atoms are 3.48 Å apart.", "atoms_as_element_x_y_z_spin": ["Ca 1.17 -0.65 1.12 0.00", "Y -1.17 0.65 -1.11 0.01", "O 3.15 -0.79 1.59 0.00", "O 0.21 1.14 1.50 0.00", "O -3.17 0.63 -0.59 0.00", "O -0.39 2.50 -0.60 0.00", "O 0.05 -2.33 1.62 0.00", "O -0.09 -1.10 -0.67 0.27", "O 0.28 0.66 -2.87 0.00", "O -2.02 -0.58 -2.84 0.00", "O -1.96 2.04 -2.82 0.01", "O 1.84 0.68 -0.71 0.00", "O 1.97 -2.01 -0.79 0.62"]}, "spin_on_all_atoms_by_element": {"HSE06": {"Al": -0.02, "Ca": 0.0, "O": 1.01, "Y": 0.01}, "DD-PBE0": {"Al": -0.02, "Ca": 0.0, "O": 1.01, "Y": 0.01}, "r²SCAN": {"Al": -0.02, "Ca": 0.0, "O": 1.01, "Y": 0.01}, "PBEsol": {"Al": -0.01, "Ca": 0.0, "O": 0.99, "Y": 0.01}}, "isotopes": {"⁸⁹Y": {"I": "1/2", "γ/2π_MHz/T": -2.095, "natural_abundance_percent": 100.0, "tests_on_radicals": {"with pure d spin": "none", "with s-like spin": {"all_electron_a_in_HSE06_MHz": -782, "VASP's_error_percent": {"HSE06": 3, "r²SCAN": 4, "PBEsol": 3}}, "VASP's_error_in_b_in_HSE06_percent": 8}}, "⁴³Ca": {"I": "7/2", "γ/2π_MHz/T": -2.869, "Q_barn": -0.0408, "natural_abundance_percent": 0.135, "tests_on_radicals": {"with s-like spin": {"all_electron_a_in_HSE06_MHz": -299, "VASP's_error_percent": {"HSE06": 2, "r²SCAN": 3, "PBEsol": 3}}, "VASP's_error_in_b_in_HSE06_percent": -3}}, "¹⁷O": {"I": "5/2", "γ/2π_MHz/T": -5.774, "Q_barn": -0.0256, "natural_abundance_percent": 0.038, "tests_on_radicals": {"with s-like spin": {"all_electron_a_in_HSE06_MHz": -275, "VASP's_error_percent": {"HSE06": 3, "r²SCAN": 15, "PBEsol": 6}}, "with pure p spin": {"all_electron_a_in_HSE06_MHz": -58.8, "VASP's_error_percent": {"HSE06": 5, "r²SCAN": 69, "PBEsol": 19}}, "VASP's_error_in_b_in_HSE06_percent": 2}}, "²⁷Al": {"I": "5/2", "γ/2π_MHz/T": 11.103, "Q_barn": 0.1466, "natural_abundance_percent": 100.0, "tests_on_radicals": {"with s-like spin": {"all_electron_a_in_HSE06_MHz": 640, "VASP's_error_percent": {"HSE06": -1, "r²SCAN": -5, "PBEsol": 0}}, "with pure p spin": {"all_electron_a_in_HSE06_MHz": -118, "VASP's_error_percent": {"HSE06": 4, "r²SCAN": 11, "PBEsol": -4}}, "VASP's_error_in_b_in_HSE06_percent": 0}}}, "about_the_shells": "No symmetry was imposed on the runs. The approximate point group has those of the crystal's operations that keep the nearby atoms within 0.07 Å (0.2 Å in a flexible network, if its bonds match), and the main spins and their couplings within 15%, in HSE06 or on a mesh if one was run. Spins and tensors are averaged over it, since the supercell and its k-point often have less symmetry than the defect. Where they split like nuclei by more than that, the group found is too low. A shell is the nuclei of one element that lie about as far from the defect's middle and whose principal values match within about 5% of the largest, by symmetry or by chance. Its values are their mean, and its place, neighbours and axis are those of one of them. Only the defect's own atoms, those with the most spin and the most strongly coupled are given, and none that lies nearly as close to the defect's image in the next cell. The values are for one frozen structure, whose spin can be gathered on fewer atoms than ESR finds. A real centre that hops or tunnels between like distortions shows their average, and one on another of the host's sites may differ.", "approximate_point_group": "C1", "shells": [{"nucleus": "⁸⁹Y", "count": 1, "role": "the defect's own", "place_Å": "-1.17 0.65 -1.12", "from_the_nearest_atom_with_the_most_spin_Å": 4.13, "neighbours": "8 O at 2.07 to 3.00 Å", "spin_on_each_atom": {"HSE06": 0.011, "DD-PBE0": 0.009, "r²SCAN": 0.012, "PBEsol": 0.014}, "spin_in_its_sphere_in_HSE06": {"s": 0.002, "p": 0.018, "d": 0.012, "f": 0.004}, "isotropic_a_MHz": {"HSE06": -11.8, "DD-PBE0": -11.9, "r²SCAN": -10.7, "PBEsol": -6.33}, "axial_b_MHz": {"HSE06": -4.19, "DD-PBE0": -3.68, "r²SCAN": -5.08, "PBEsol": -5.6}, "principal_values_in_HSE06_MHz": [-20.2, -7.69, -7.59], "axis_of_b_in_HSE06": "-0.33 0.92 -0.21"}, {"nucleus": "⁴³Ca", "count": 1, "role": "the defect's own", "place_Å": "1.17 -0.65 1.12", "from_the_nearest_atom_with_the_most_spin_Å": 2.47, "neighbours": "6 O at 2.04 to 2.47 Å", "spin_on_each_atom": {"HSE06": -0.002, "DD-PBE0": -0.002, "r²SCAN": -0.002, "PBEsol": 0.0}, "spin_in_its_sphere_in_HSE06": {"s": -0.002, "p": 0.001, "d": -0.003}, "isotropic_a_MHz": {"HSE06": 4.09, "DD-PBE0": 4.4, "r²SCAN": 3.11, "PBEsol": 2.53}, "axial_b_MHz": {"HSE06": -0.68, "DD-PBE0": -0.66, "r²SCAN": -0.91, "PBEsol": -1.17}, "principal_values_in_HSE06_MHz": [4.83, 4.7, 2.73], "axis_of_b_in_HSE06": "-0.64 0.71 0.29", "quadrupole_coupling_eQVzz/h_MHz": {"HSE06": -6.02, "DD-PBE0": -6.12, "r²SCAN": -5.9, "PBEsol": -5.69}, "η_in_HSE06": 0.41}, {"nucleus": "¹⁷O", "count": 1, "role": "the one with the most spin in HSE06", "place_Å": "1.97 -2.01 -0.79", "neighbours": "3 Al at 1.87 to 1.98 Å and 1 Ca at 2.47 Å", "spin_on_each_atom": {"HSE06": 0.622, "DD-PBE0": 0.664, "r²SCAN": 0.541, "PBEsol": 0.46}, "spin_in_its_sphere_in_HSE06": {"s": 0.011, "p": 0.524}, "isotropic_a_MHz": {"HSE06": -49.4, "DD-PBE0": -55.7, "r²SCAN": -76.0, "PBEsol": -25.9}, "core's_part_of_a_in_HSE06_MHz": 84.4, "axial_b_MHz": {"HSE06": -100.0, "DD-PBE0": -106, "r²SCAN": -87.5, "PBEsol": -72.6}, "principal_values_in_HSE06_MHz": [-249, 50.7, 50.4], "axis_of_b_in_HSE06": "0.79 -0.36 -0.50", "quadrupole_coupling_eQVzz/h_MHz": {"HSE06": -10.0, "DD-PBE0": -11.0, "r²SCAN": -8.23, "PBEsol": -6.35}, "η_in_HSE06": 0.26}, {"nucleus": "¹⁷O", "count": 1, "place_Å": "-0.09 -1.10 -0.67", "from_the_nearest_atom_with_the_most_spin_Å": 2.26, "neighbours": "2 Al at 1.84 to 1.91 Å, 1 Y at 2.10 Å and 1 Ca at 2.23 Å", "spin_on_each_atom": {"HSE06": 0.269, "DD-PBE0": 0.253, "r²SCAN": 0.27, "PBEsol": 0.256}, "spin_in_its_sphere_in_HSE06": {"s": 0.009, "p": 0.234}, "isotropic_a_MHz": {"HSE06": -55.3, "DD-PBE0": -59.0, "r²SCAN": -61.8, "PBEsol": -37.4}, "core's_part_of_a_in_HSE06_MHz": 37.5, "axial_b_MHz": {"HSE06": -45.1, "DD-PBE0": -43.0, "r²SCAN": -44.9, "PBEsol": -40.8}, "principal_values_in_HSE06_MHz": [-146, -10.4, -10.0], "axis_of_b_in_HSE06": "0.83 -0.55 0.07", "quadrupole_coupling_eQVzz/h_MHz": {"HSE06": 4.76, "DD-PBE0": 4.63, "r²SCAN": 4.58, "PBEsol": 4.23}, "η_in_HSE06": 0.93}, {"nucleus": "¹⁷O", "count": 1, "place_Å": "2.60 -3.41 -2.80", "from_the_nearest_atom_with_the_most_spin_Å": 2.54, "neighbours": "4 Al at 1.85 to 1.99 Å", "spin_on_each_atom": {"HSE06": 0.049, "DD-PBE0": 0.043, "r²SCAN": 0.064, "PBEsol": 0.07}, "spin_in_its_sphere_in_HSE06": {"s": 0.001, "p": 0.044}, "isotropic_a_MHz": {"HSE06": -7.2, "DD-PBE0": -7.79, "r²SCAN": -9.89, "PBEsol": -4.8}, "core's_part_of_a_in_HSE06_MHz": 7.3, "axial_b_MHz": {"HSE06": -9.02, "DD-PBE0": -8.16, "r²SCAN": -11.2, "PBEsol": -11.6}, "principal_values_in_HSE06_MHz": [-25.2, 1.85, 1.8], "axis_of_b_in_HSE06": "-0.20 0.61 0.77", "quadrupole_coupling_eQVzz/h_MHz": {"HSE06": 1.84, "DD-PBE0": 1.93, "r²SCAN": 1.56, "PBEsol": 1.5}, "η_in_HSE06": 0.71}, {"nucleus": "²⁷Al", "count": 1, "place_Å": "1.21 -0.68 -2.01", "from_the_nearest_atom_with_the_most_spin_Å": 1.96, "neighbours": "6 O at 1.81 to 1.98 Å", "spin_on_each_atom": {"HSE06": -0.008, "DD-PBE0": -0.009, "r²SCAN": -0.007, "PBEsol": -0.005}, "spin_in_its_sphere_in_HSE06": {"s": -0.002, "p": -0.004, "d": -0.002}, "isotropic_a_MHz": {"HSE06": -16.8, "DD-PBE0": -17.7, "r²SCAN": -14.5, "PBEsol": -13.1}, "axial_b_MHz": {"HSE06": -0.52, "DD-PBE0": -0.49, "r²SCAN": -0.47, "PBEsol": -0.52}, "principal_values_in_HSE06_MHz": [-17.8, -16.7, -15.7], "quadrupole_coupling_eQVzz/h_MHz": {"HSE06": 3.61, "DD-PBE0": 3.65, "r²SCAN": 3.52, "PBEsol": 3.68}, "η_in_HSE06": 0.98}, {"nucleus": "²⁷Al", "count": 1, "place_Å": "1.08 -3.48 -1.53", "from_the_nearest_atom_with_the_most_spin_Å": 1.87, "neighbours": "6 O at 1.85 to 1.98 Å", "spin_on_each_atom": {"HSE06": -0.006, "DD-PBE0": -0.007, "r²SCAN": -0.006, "PBEsol": -0.004}, "spin_in_its_sphere_in_HSE06": {"s": -0.002, "p": -0.004, "d": -0.001}, "isotropic_a_MHz": {"HSE06": -16.0, "DD-PBE0": -17.0, "r²SCAN": -14.7, "PBEsol": -12.4}, "axial_b_MHz": {"HSE06": 0.83, "DD-PBE0": 0.87, "r²SCAN": 0.65, "PBEsol": 0.6}, "principal_values_in_HSE06_MHz": [-17.2, -16.5, -14.4], "axis_of_b_in_HSE06": "0.34 0.85 0.39", "quadrupole_coupling_eQVzz/h_MHz": {"HSE06": -1.98, "DD-PBE0": -1.89, "r²SCAN": -2.16, "PBEsol": -2.49}, "η_in_HSE06": 0.87}, {"nucleus": "²⁷Al", "count": 1, "place_Å": "3.64 -2.03 0.28", "from_the_nearest_atom_with_the_most_spin_Å": 1.98, "neighbours": "6 O at 1.84 to 1.98 Å", "spin_on_each_atom": {"HSE06": 0.0, "DD-PBE0": 0.0, "r²SCAN": -0.001, "PBEsol": 0.001}, "spin_in_its_sphere_in_HSE06": {"s": -0.001, "p": -0.001, "d": 0.001}, "isotropic_a_MHz": {"HSE06": -12.9, "DD-PBE0": -13.2, "r²SCAN": -12.2, "PBEsol": -9.11}, "axial_b_MHz": {"HSE06": 1.75, "DD-PBE0": 1.84, "r²SCAN": 1.41, "PBEsol": 1.28}, "principal_values_in_HSE06_MHz": [-14.7, -14.5, -9.35], "axis_of_b_in_HSE06": "0.86 -0.02 0.51", "quadrupole_coupling_eQVzz/h_MHz": {"HSE06": 6.44, "DD-PBE0": 6.72, "r²SCAN": 5.68, "PBEsol": 5.26}, "η_in_HSE06": 0.85}], "agreement_between_methods": {"about": "Each is against HSE06. The overlap is 1 − Σ|s − s′|/Σ(|s| + |s′|) over all atoms, and is 1 where their spins are the same. The counts and the mean are over the shells above that have a principal value of 5 MHz or more in HSE06, and the mean is of the changes' sizes, in the principal value whose axis lies nearest to that of HSE06's largest.", "DD-PBE0": {"overlap_of_the_atoms'_spins": 0.96, "shells_with_the_same_sign_of_a": "7 of 7", "same_strongest_shell": true, "mean_change_in_the_largest_principal_value_percent": 5}, "r²SCAN": {"overlap_of_the_atoms'_spins": 0.92, "shells_with_the_same_sign_of_a": "7 of 7", "same_strongest_shell": true, "mean_change_in_the_largest_principal_value_percent": 9}, "PBEsol": {"overlap_of_the_atoms'_spins": 0.83, "shells_with_the_same_sign_of_a": "7 of 7", "same_strongest_shell": true, "mean_change_in_the_largest_principal_value_percent": 21}}, "host_crystal": {"space_group": "R-3c", "primitive_cell_Å": ["-4.7596 0.0000 0.0000", "2.3798 -4.1219 0.0000", "-2.3798 1.3740 4.3321"], "supercell_matrix": [[-2, -3, -1], [0, 2, -1], [3, 0, -1]], "nearest_image_Å": 12.7}, "run_times": ["a rough start in PBEsol or PBEsol+U, an HSE06 relaxation, and the couplings in HSE06 and then in the three other methods, in VASP (190 atoms): 3,158 s on 16 vCPUs (AMD EPYC)."]}